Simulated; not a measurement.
{"formula": "MgCoGe2O6", "space_group": "P2_1/c", "property": "band gap", "method": {"name": "HSE06, without phonons or spin–orbit coupling", "program": "dft", "known_error": "In our tests on 44 magnetic insulators of 3d metals, HSE06 missed the measured gap, mostly an edge of absorption, by 0.7 eV on average, and was usually too wide."}, "notes": ["Excitations within a partly filled d shell can absorb light far below this gap.", "Coordinates of k are in the reciprocal axes of the conventional cell.", "The remaining notes are on the crystal's structure and ground state.", "r²SCAN+U can choose the wrong magnetic order, or give one to a crystal that really has none."], "structure": {"cell": {"a": 9.747, "b": 8.964, "c": 5.368, "beta": 103.83}, "sites": [["Mg", "4e", 0.2427, 0.009, 0.4453], ["Co", "4e", 0.2458, 0.656, 0.4525], ["Ge", "4e", 0.0576, 0.1612, 0.8339], ["Ge", "4e", 0.4576, 0.1566, 0.2536], ["O", "4e", 0.1126, 0.1775, 0.1789], ["O", "4e", 0.1267, 0.6611, 0.7391], ["O", "4e", 0.1395, 0.0135, 0.7278], ["O", "4e", 0.3591, 0.6595, 0.1699], ["O", "4e", 0.3737, 0.5125, 0.6996], ["O", "4e", 0.3852, 0.2078, 0.519]], "relaxed_in": "r²SCAN+U (U = 2.3 eV on Co)", "starting_structure": "a calculated one from the Materials Project"}, "values": {"band_gap_eV": 3.31, "gap_type": "indirect", "valence_top_at": "zone-boundary point k = (0.5, 0.5, 0)", "conduction_bottom_at": "Γ", "least_direct_gap_eV": 3.35, "least_direct_gap_at": "Γ", "sizes_of_the_largest_moments_within_atomic_spheres_μB": {"Co": 2.62}}, "ground_state": {"method": "r²SCAN+U", "program": "dft", "energy_above_hull_meV_per_atom": 17, "band_gap_eV": 2.52, "magnetic_order": "antiferromagnetic"}, "notes_on_the_results": {"notes": ["The remaining notes are on the crystal's structure and ground state.", "Another structure of this formula, one from the Materials Project in space group C2/c, lies 9 meV per atom below the crystal."]}, "run_times": {"this_property": ["HSE06 single point with band energies (40 atoms, 20 k-points, bands at 6 k-points, spin-polarised): 6.2 min on 32 vCPUs (Intel Xeon)."]}}